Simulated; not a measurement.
{"formula": "Ni2Pt2Zn3", "space_group": "C2/m", "property": "orbital make-up of the electronic states", "method": {"name": "r²SCAN, with Löwdin's projections of the states", "program": "our DFT code", "known_error": "In our tests on 61 crystals, our DFT code and VASP agreed within 0.05 eV on a centre and 1 point on a share nine times in ten, but another choice of orbitals often changes a share by 10 to 60% of itself, and typically moves a centre by 0.1 eV, or by 0.3 for an early metal's d and 0.7 for a metal's p."}, "notes": ["Our DFT code projects the states on free atoms' orbitals, made orthogonal by Löwdin's method, and our own script averages over energy, so counts and shares are approximate.", "A shell's centre is the mean energy of the middle 80% of its filled states, over all its element's atoms, and its marks are the means around their 10% and 90% points. Its count includes its share of the bonds, so a formally empty shell has one too.", "In our tests against measurement (in arXiv:1505.05245 and arXiv:2007.11150), r²SCAN put the d states of Zn and Cd 1.6 to 3.2 eV too high.", "Energies are from the Fermi level, and states are counted down to −12 eV, or −17 for Zn 3d. A shell may have gaps between its marks, so its centre is a mean and needn't be a level. Weight in a distant band can pull a mark far out, and the centre too.", "Densities of states are of both spins, and are converged to about 5%, except beside narrow peaks and in dips. Those at the Fermi level are averaged over about 0.1 eV, so beside a steep edge they take in its tail.", "The rest of the states lies in shells that aren't named, such as most elements' outer s, or in no orbital, as between the atoms. Most metals' empty p shells aren't projected on, so their neighbours' counts and shares take in part of that weight.", "These states are calculated without spin–orbit coupling, which would split Pt 5d."], "structure": {"cell": {"a": 8.065, "b": 3.843, "c": 5.976, "beta": 100.11}, "sites": [["Ni", "4i", 0.1378, 0, 0.4297], ["Pt", "4i", 0.2958, 0, 0.8443], ["Zn", "2a", 0, 0, 0], ["Zn", "4i", 0.4177, 0, 0.3001]], "relaxed_in": "r²SCAN", "starting_structure": "a calculated one from the Alexandria database"}, "values": {"filled_shells": {"Ni 3d": {"electrons_per_atom": 9.0, "centre_eV": -1.53, "lower_mark_eV": -3.5, "upper_mark_eV": -0.5}, "Pt 5d": {"electrons_per_atom": 9.3, "centre_eV": -3.55, "lower_mark_eV": -6.1, "upper_mark_eV": -1.3}, "Zn 3d": {"electrons_per_atom": 10.0, "centre_eV": -7.5, "lower_mark_eV": -8.0, "upper_mark_eV": -6.5}}, "states_at_the_fermi_level_per_eV_per_atom": 0.55, "mean_states_per_eV_per_atom_in_ranges_from_the_fermi_level": {"−1.5 to 0 eV": 1.27, "−0.3 to 0 eV": 0.52, "0 to 0.3 eV": 0.54, "0 to 1.5 eV": 0.35}, "shares_at_the_fermi_level_percent": {"Ni 3d": 49, "Pt 5d": 20, "Zn 3d": 1, "the rest": 30}, "states_at_the_fermi_level_per_eV_per_atom_of_its_element": {"Ni 3d": 0.93, "Pt 5d": 0.39, "Zn 3d": 0.012}}, "ground_state": {"method": "r²SCAN", "program": "our DFT code", "energy_above_hull_meV_per_atom": 95, "magnetic_order": "none"}, "notes_on_the_results": {"notes": ["Within 1.5 eV of the Fermi level the density of states, per eV and atom and averaged over about 0.1 eV, is highest (1.84) at −0.75 eV. It stays above half of that from −2.12 to −0.43 eV, which reaches beyond those 1.5 eV. Within 1.5 eV of the Fermi level it is lowest (0.24) at +1.45 eV."]}, "run_times": {"this_property": ["Our DFT code, r²SCAN single point with density of states (7 atoms, 600 k-points, 3,971-point k-mesh for the density of states): 32 s on 16 vCPUs (AMD EPYC)."]}}